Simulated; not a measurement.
{"material": "amorphous SiO₂/largely crystalline HfO₂ with an oxide layer of 75% Yb and 25% Mg", "family": "dipole layers between amorphous silica and largely crystalline hafnia", "design": {"dopant": "Mg", "codopant": "Yb", "share": 75}, "added_cations_1e14_per_cm2": {"Mg": 1.81, "Yb": 5.44}, "method": "Learned potentials made this structure. NEP89 quenched the two films, and PET-MAD relaxed them, and then, with every mass set to 25 u, melted the middle of the stack at 5000 K, held it at 3200 K for 4.5 ps, cooled it to 1400 K in 9 ps and then to 100 K, and relaxed it. r²SCAN in VASP at 420 eV (PAW, Γ point, dipole correction) then relaxed it for up to 12 steps, towards 0.12 eV/Å. Atoms tagged 0 stayed where the potentials put them, and those tagged 2 moved as one body. A threshold shift is the vacuum step of a blank, which is the same stack with a layer of HfO₂, less this stack's. The learned potential is poor for open 4f shells, so it melted Lu in place of Yb, and only the DFT relaxation tells the two apart. There Yb is trivalent, with its 4f electrons held in the core, so their levels are left out of the gap. Our DFT code has no PAW file of Eu, Gd or Yb with 4f in the core, so VASP calculated these cells. The undoped ones are our DFT code's.", "check_against_measurements": "This method missed its check: for six elements, differences between mean shifts were 0.32 V off, where 0.25 was allowed and predicting no change gives 0.44. That supports a large change's direction, and not its size. The other quantities are unchecked. No measured shift was compared for Yb.", "limits": "There is no silicon channel, gate metal or fixed charge, and the layer was put at the interface by hand. The potentials have no explicit long-range electrostatics. PET-MAD's energies favour large dipoles more than r²SCAN's do, so it probably exaggerates differences between layers. The slab's free faces can set its gap. The melt's height is fixed by an assumed volume for each oxide, which the added thickness mostly repeats.", "note": "This is one small glass. Its step scatters from glass to glass by 0.6 to 1.2 V, depending on the layer, so only the mean of many is a prediction. A state's shares are of its weight inside VASP's PAW spheres, and another division would give other shares.", "zero_of_the_shifts": "The blank only adds HfO₂ to HfO₂, which should shift nothing, yet its vacuum step lies 0.26 ± 0.05 V from that of the stack with no layer, for an unknown cause. So the zero of these shifts is unsure by about that much, and those from the blank were mostly more negative than the measured ones.", "threshold_shift_of_all_cells_V": {"mean": -0.277, "standard_error": 0.067, "cells": 126, "mean_from_the_stack_with_no_layer": -0.003}, "r2SCAN": {"vacuum_step_hafnia_less_silica_eV": -1.967, "slab_gap_eV": 3.716, "highest_filled_state_shares": {"O": 0.98, "Si": 0.01, "Hf": 0.0, "Mg": 0.0, "Yb": 0.01}, "lowest_empty_state_shares": {"O": 0.16, "Si": 0.0, "Hf": 0.81, "Mg": 0.0, "Yb": 0.03}, "threshold_shift_V": 0.287, "largest_force_left_eV_per_angstrom": 0.327, "dopants": {"Mg": {"effective_coordination_number": 4.27, "oxygen_bond_angstrom": 2.044, "share_of_its_oxygens_on_Si": 0.78, "share_of_its_oxygens_on_Hf": 0.67}, "Yb": {"effective_coordination_number": 5.11, "oxygen_bond_angstrom": 2.215, "share_of_its_oxygens_on_Si": 0.4, "share_of_its_oxygens_on_Hf": 0.7}}, "Si_O_Si_bridges": 39, "oxygens_on_one_Si": 18, "O_O_bonds": 0}, "structure_from_the_learned_potentials": {"cell_angstrom": [10.5, 10.5, 29.0], "elements": "O O Si O O Si O Si Si O O O Si O O O O O O O O O O Si O O O O O Si Si O Si Si O O O O Si O O O O Si Si O Si Si Si O O Si Si O Si O O O Si O O O Si O Si O O Si O O O Si O O Hf O O O Hf O Hf O O O O O O Hf O O Hf O O O O O Hf O Hf O Hf O Hf O Hf Hf O Hf Hf Hf O Hf O O Hf O O Hf O Hf O Hf O O O O O O O O Hf Hf O Hf O O O O Hf O Hf O O O O O Mg O O Mg Yb Yb Yb Yb O O O O Yb O Yb O O", "tags": "1011100100000111101111000110011001011110001000101000001011010010000110101212212112111221121111211222112222122221212121221122122111121112222112121111111111111111111", "positions_angstrom": [[6.733, 7.028, 11.145], [4.267, 9.809, 8.81], [2.298, 2.702, 10.553], [6.914, 5.576, 15.483], [1.131, 2.504, 11.622], [1.011, 0.326, 6.763], [6.202, 9.382, 6.89], [7.192, 0.169, 12.171], [4.406, 6.244, 7.232], [1.91, 1.123, 5.661], [3.037, 5.492, 7.622], [6.726, 3.792, 5.202], [10.164, 8.204, 6.65], [1.184, 6.643, 9.988], [8.334, 0.914, 13.132], [8.646, 7.55, 16.034], [8.558, 3.557, 11.391], [7.624, 4.59, 7.62], [2.483, 8.904, 10.325], [4.761, 3.873, 15.999], [3.558, 3.564, 11.204], [2.759, 1.167, 10.081], [8.337, 10.475, 7.88], [10.288, 6.881, 9.192], [7.386, 8.302, 8.929], [1.843, 3.713, 9.33], [7.9, 9.44, 11.308], [5.408, 3.419, 7.484], [9.9, 5.67, 8.186], [1.6, 8.098, 13.965], [4.917, 2.28, 16.324], [10.489, 1.35, 7.468], [3.357, 1.663, 6.188], [3.808, 4.914, 12.088], [8.288, 2.269, 6.549], [2.796, 4.847, 13.356], [3.45, 6.329, 11.279], [5.356, 4.793, 12.699], [7.761, 8.043, 10.481], [9.252, 4.658, 5.698], [2.946, 2.609, 7.469], [0.332, 9.541, 6.037], [1.561, 7.741, 12.407], [2.288, 4.052, 7.798], [7.985, 3.82, 6.23], [8.599, 2.178, 9.184], [7.664, 2.64, 10.405], [4.647, 9.438, 7.269], [2.796, 10.204, 9.364], [0.233, 6.815, 6.015], [1.908, 10.267, 7.987], [6.268, 4.406, 8.473], [8.918, 1.454, 7.787], [4.84, 5.424, 5.866], [1.579, 5.032, 14.4], [10.433, 8.205, 8.264], [0.326, 8.975, 14.444], [6.55, 3.803, 9.939], [7.622, 9.087, 7.544], [9.175, 7.151, 10.36], [4.16, 0.255, 6.416], [5.475, 5.844, 8.44], [7.565, 7.014, 14.876], [4.175, 7.852, 7.022], [10.364, 5.351, 6.654], [8.543, 8.26, 6.491], [1.026, 4.237, 6.796], [2.23, 7.41, 10.967], [5.901, 10.231, 12.979], [4.233, 2.712, 5.272], [6.904, 1.392, 11.063], [5.255, 3.833, 5.887], [4.953, 9.525, 16.568], [6.642, 0.76, 23.738], [8.157, 1.665, 15.069], [6.645, 4.259, 23.747], [1.391, 0.758, 23.738], [7.451, 4.379, 19.17], [2.686, 9.5, 23.369], [5.079, 7.296, 20.175], [5.143, 5.734, 16.709], [9.412, 2.508, 21.978], [0.1, 0.643, 20.102], [6.043, 1.927, 15.204], [2.666, 4.077, 19.601], [9.084, 7.76, 23.79], [6.69, 6.006, 21.786], [6.731, 6.263, 19.683], [5.168, 4.534, 20.116], [6.687, 9.51, 21.78], [1.475, 2.544, 19.708], [0.52, 2.664, 17.955], [3.115, 9.073, 18.52], [6.378, 9.771, 18.653], [6.691, 2.516, 21.784], [2.639, 0.932, 19.199], [6.893, 8.896, 16.926], [1.439, 6.004, 21.786], [2.689, 2.504, 23.372], [6.643, 7.761, 23.739], [9.23, 3.516, 18.507], [8.548, 3.054, 16.599], [7.938, 9.506, 23.364], [4.159, 9.502, 21.978], [0.025, 0.758, 22.264], [7.939, 2.506, 23.368], [5.29, 0.953, 20.157], [7.939, 6.007, 23.371], [2.688, 6.002, 23.373], [0.024, 7.757, 22.265], [3.832, 7.754, 23.796], [10.013, 9.401, 16.172], [3.837, 4.252, 23.798], [8.254, 7.467, 19.859], [5.273, 7.754, 22.268], [3.546, 1.435, 16.425], [4.161, 6.004, 21.985], [1.269, 9.786, 19.068], [1.391, 7.754, 23.741], [0.028, 4.257, 22.268], [8.955, 9.114, 18.079], [4.452, 0.114, 18.381], [9.083, 0.754, 23.789], [9.41, 9.508, 21.973], [1.701, 4.087, 15.686], [3.831, 0.749, 23.791], [1.441, 2.514, 21.785], [2.922, 8.863, 14.531], [10.227, 1.748, 14.844], [6.441, 6.974, 17.744], [3.491, 5.776, 19.918], [5.278, 4.256, 22.272], [9.589, 5.379, 17.679], [6.349, 2.616, 19.634], [10.403, 3.928, 20.138], [4.164, 2.506, 21.985], [1.437, 9.505, 21.782], [9.087, 4.255, 23.792], [5.273, 0.754, 22.266], [5.491, 2.056, 17.846], [9.779, 7.234, 18.484], [1.394, 4.256, 23.746], [8.144, 10.33, 15.989], [9.411, 6.007, 21.982], [8.336, 6.403, 13.622], [0.795, 0.061, 17.183], [6.034, 3.874, 14.369], [4.308, 6.81, 15.485], [8.076, 1.752, 19.293], [4.924, 9.252, 14.329], [2.946, 7.978, 16.624], [7.379, 5.329, 12.03], [9.119, 4.783, 15.421], [8.115, 10.025, 19.866], [7.992, 3.528, 14.032], [3.623, 6.241, 18.003], [0.11, 4.603, 13.782], [1.523, 6.652, 14.823], [1.413, 2.036, 16.18], [6.512, 8.204, 14.899], [9.988, 2.72, 12.803], [0.74, 8.038, 17.273], [0.448, 7.979, 19.93]]}, "structure_after_r2SCAN": {"cell_angstrom": [10.5, 10.5, 29.0], "elements": "O O Si O O Si O Si Si O O O Si O O O O O O O O O O Si O O O O O Si Si O Si Si O O O O Si O O O O Si Si O Si Si Si O O Si Si O Si O O O Si O O O Si O Si O O Si O O O Si O O Hf O O O Hf O Hf O O O O O O Hf O O Hf O O O O O Hf O Hf O Hf O Hf O Hf Hf O Hf Hf Hf O Hf O O Hf O O Hf O Hf O Hf O O O O O O O O Hf Hf O Hf O O O O Hf O Hf O O O O O Mg O O Mg Yb Yb Yb Yb O O O O Yb O Yb O O", "tags": "1011100100000111101111000110011001011110001000101000001011010010000110101212212112111221121111211222112222122221212121221122122111121112222112121111111111111111111", "positions_angstrom": [[6.752, 6.958, 11.125], [4.267, 9.809, 8.81], [2.274, 2.7, 10.542], [6.766, 5.599, 15.408], [1.098, 2.496, 11.609], [1.011, 0.326, 6.763], [6.202, 9.382, 6.89], [7.085, 0.147, 12.12], [4.406, 6.244, 7.232], [1.91, 1.123, 5.661], [3.037, 5.492, 7.622], [6.726, 3.792, 5.202], [10.164, 8.204, 6.65], [1.196, 6.627, 9.947], [8.213, 0.927, 13.073], [8.481, 7.594, 16.005], [8.52, 3.49, 11.382], [7.624, 4.59, 7.62], [2.474, 8.913, 10.322], [4.624, 3.901, 15.9], [3.523, 3.576, 11.193], [2.75, 1.172, 10.079], [8.337, 10.475, 7.88], [10.288, 6.881, 9.192], [7.386, 8.302, 8.929], [1.82, 3.705, 9.321], [7.837, 9.41, 11.317], [5.408, 3.419, 7.484], [9.9, 5.67, 8.186], [1.43, 8.093, 13.896], [4.761, 2.303, 16.202], [10.489, 1.35, 7.468], [3.357, 1.663, 6.188], [3.755, 4.936, 12.065], [8.288, 2.269, 6.549], [2.717, 4.861, 13.315], [3.431, 6.36, 11.272], [5.298, 4.828, 12.666], [7.749, 8.014, 10.477], [9.252, 4.658, 5.698], [2.946, 2.609, 7.469], [0.332, 9.541, 6.037], [1.458, 7.728, 12.343], [2.288, 4.052, 7.798], [7.985, 3.82, 6.23], [8.599, 2.178, 9.184], [7.621, 2.6, 10.381], [4.647, 9.438, 7.269], [2.795, 10.21, 9.361], [0.233, 6.815, 6.015], [1.908, 10.267, 7.987], [6.268, 4.406, 8.473], [8.918, 1.454, 7.787], [4.84, 5.424, 5.866], [1.488, 5.021, 14.344], [10.433, 8.205, 8.264], [0.111, 8.914, 14.356], [6.534, 3.792, 9.935], [7.622, 9.087, 7.544], [9.19, 7.17, 10.364], [4.16, 0.255, 6.416], [5.475, 5.844, 8.44], [7.436, 7.033, 14.818], [4.175, 7.852, 7.022], [10.364, 5.351, 6.654], [8.543, 8.26, 6.491], [1.026, 4.237, 6.796], [2.204, 7.419, 10.937], [5.778, 10.22, 12.912], [4.233, 2.712, 5.272], [6.823, 1.348, 10.98], [5.255, 3.833, 5.887], [4.778, 9.544, 16.452], [6.433, 0.777, 23.571], [7.996, 1.68, 14.978], [6.436, 4.276, 23.581], [1.182, 0.774, 23.572], [7.224, 4.391, 18.985], [2.478, 9.517, 23.203], [4.886, 7.307, 20.029], [4.972, 5.769, 16.557], [9.204, 2.524, 21.812], [-0.086, 0.663, 19.958], [5.903, 1.948, 15.096], [2.441, 4.1, 19.47], [8.875, 7.776, 23.624], [6.482, 6.023, 21.62], [6.532, 6.272, 19.526], [4.966, 4.542, 19.968], [6.478, 9.526, 21.614], [1.265, 2.556, 19.558], [0.304, 2.688, 17.824], [2.92, 9.102, 18.4], [6.2, 9.818, 18.522], [6.482, 2.533, 21.618], [2.436, 0.974, 19.025], [6.707, 8.928, 16.82], [1.23, 6.02, 21.62], [2.48, 2.52, 23.206], [6.434, 7.778, 23.573], [9.025, 3.541, 18.375], [8.386, 3.061, 16.485], [7.73, 9.523, 23.198], [3.95, 9.519, 21.812], [-0.184, 0.774, 22.098], [7.731, 2.522, 23.202], [5.073, 0.982, 20.011], [7.73, 6.023, 23.205], [2.479, 6.018, 23.207], [-0.185, 7.773, 22.099], [3.624, 7.77, 23.63], [9.823, 9.44, 16.064], [3.628, 4.269, 23.632], [8.054, 7.457, 19.694], [5.064, 7.771, 22.102], [3.4, 1.441, 16.295], [3.953, 6.021, 21.819], [1.078, 9.786, 18.938], [1.182, 7.77, 23.575], [-0.181, 4.274, 22.102], [8.792, 9.16, 17.973], [4.258, 0.142, 18.242], [8.875, 0.771, 23.623], [9.202, 9.524, 21.806], [1.61, 4.09, 15.641], [3.623, 0.765, 23.625], [1.233, 2.53, 21.618], [2.715, 8.905, 14.483], [10.078, 1.715, 14.798], [6.236, 7.013, 17.619], [3.308, 5.77, 19.767], [5.069, 4.273, 22.106], [9.413, 5.392, 17.544], [6.153, 2.635, 19.491], [10.188, 3.937, 20.002], [3.955, 2.523, 21.818], [1.228, 9.521, 21.616], [8.878, 4.272, 23.626], [5.064, 0.771, 22.1], [5.324, 2.063, 17.721], [9.575, 7.252, 18.331], [1.186, 4.273, 23.58], [7.967, 10.356, 15.886], [9.203, 6.023, 21.816], [8.268, 6.395, 13.616], [0.627, 0.077, 17.061], [5.935, 3.892, 14.314], [4.148, 6.863, 15.354], [7.881, 1.784, 19.17], [4.754, 9.244, 14.252], [2.762, 7.984, 16.531], [7.364, 5.248, 12.013], [9.003, 4.799, 15.326], [7.938, 10.068, 19.718], [7.876, 3.551, 13.947], [3.461, 6.254, 17.866], [0.024, 4.565, 13.728], [1.384, 6.644, 14.758], [1.264, 2.033, 16.103], [6.377, 8.217, 14.804], [9.939, 2.659, 12.768], [0.562, 8.081, 17.188], [0.223, 7.995, 19.803]]}, "run_times": ["melt and quench of 2 cells with the learned potential PET-MAD, 64 runs (163 atoms): 2,110 to 5,695 s each on 4 vCPUs (AMD EPYC, Intel Xeon).", "r²SCAN relaxation in VASP, 128 runs (163 atoms): 940 to 15,876 s each on 16 vCPUs (AMD EPYC, Intel Xeon).", "HSE06 single point in VASP, 4 runs (163 atoms): 1,570 to 2,206 s each on 16 vCPUs (AMD EPYC)."]}